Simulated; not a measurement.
{"formula": "LaSbSe", "space_group": "P4/nmm", "property": "electric field gradients and quadrupole couplings", "method": {"name": "r²SCAN+rVV10", "program": "dft", "known_error": "These runs use's own PAW data, which differ from the ground state's."}, "notes": ["The gradients are for atoms at rest. Vzz is the tensor's principal value of largest size. A coupling is the size of eQVzz/h, for the isotope's tabulated quadrupole moment Q (Stone, IAEA, INDC(NDS)-0833, 2021).", "Spin–orbit coupling is left out, which can move the gradients at and beside Sb. In our tests it moved some heavy elements' by next to nothing, and Bi's in Bi₂Se₃ by over half."], "caution": "Some of these results are doubtful; see the notes after them.", "structure": {"origin_choice": 2, "cell": {"a": 4.251, "c": 9.255}, "sites": [["La", "2c", 0.25, 0.25, 0.2973], ["Sb", "2a", 0.75, 0.25, 0], ["Se", "2c", 0.25, 0.25, 0.6293]], "relaxed_in": "r²SCAN+rVV10", "starting_structure": "a guess, made by putting other elements into another crystal's structure, and relaxing or resizing it with learned potentials"}, "values": {"sites": {"La": {"Vzz_1e21_V_per_m2": 0.83, "asymmetry": 0.0, "isotope": "139La", "quadrupole_coupling_size_MHz": 4.12, "highest_NQR_line_MHz": 0.883}, "Sb": {"Vzz_1e21_V_per_m2": -46.0, "asymmetry": 0.0, "Vzz_axis": "along c", "isotope": "121Sb", "quadrupole_coupling_size_MHz": 604, "highest_NQR_line_MHz": 181}, "Se": {"Vzz_1e21_V_per_m2": -4.86, "asymmetry": 0.0}}}, "ground_state": {"method": "r²SCAN+rVV10", "program": "dft", "energy_above_hull_meV_per_atom": 0, "magnetic_order": "none"}, "notes_on_the_results": {"notes": ["By Löwdin's projections in the DFT code, Sb's p orbital along the axis of Vzz holds 1.42 electrons, and the two across it 0.99 each on average. These counts move charge from anions to cations, so they compare only between sites with like neighbours, and to about 0.03 electron. In our tests such counts followed large changes of a gradient, but not always those of about 10%.", "At La and Se, a coarser mesh of k-points may change the gradient by up to a quarter, or by 0.04 × 10²¹ V/m² where it is small."]}, "run_times": {"this_property": ["r²SCAN+rVV10 single point with electric field gradients (6 atoms, 2,352 k-points): 52 s on 4 vCPUs (Intel Xeon).", "r²SCAN+rVV10 single point with electric field gradients on a coarser k-mesh as a check (6 atoms, 1,152 k-points): 27 s on 4 vCPUs (Intel Xeon).", "r²SCAN+rVV10 single point (6 atoms, 216 k-points): 15 s on 4 vCPUs (AMD EPYC).", "Together these used 6.3 vCPU-minutes."]}}